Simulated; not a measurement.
{"formula": "La3Sc2Sn3", "space_group": "P6_3/mcm", "property": "Mössbauer parameters", "of": {"nucleus": "119Sn"}, "method": {"name": "r²SCAN", "program": "dft", "known_error": "In our tests its isomer shifts missed 27 measured ones by 0.12 mm/s on average, and its splittings were typically a quarter off, and too large for tin(II)."}, "notes": ["The parameters are for atoms at rest. Velocities are for the γ ray of 23.87 keV. The splitting has the sign of eQVzz, for the excited level's tabulated quadrupole moment Q of −132 mb (Stone, IAEA, INDC(NDS)-0833, 2021).", "The hyperfine field rests on the calculated magnetic order, leaves out its orbital and dipolar parts, and isn't given as a value. At Sb in Pd₂MnSb it was 15% too large (Phys. Rev. C 13, OSTI 7362589).", "The isomer shift is against CaSnO₃ or SnO₂, from the density at the nucleus by a straight line that is fitted to the measured shifts of 27 sites. How well it ranks similar crystals hasn't been tested.", "Spin–orbit coupling is left out, which can move the gradients at and beside Sn. In our tests it moved some heavy elements' by next to nothing, and Bi's in Bi₂Se₃ by over half.", "The gradients are those of the magnetic state, whose order, uneven filling of the orbitals or slight distortion can give a site a gradient or an asymmetry that the structure's symmetry forbids.", "The remaining notes are on the crystal's structure and ground state.", "r²SCAN can give a metal moments that are too large, or that the real one lacks, and can choose the wrong order."], "values": {"sites": {"Sn": {"isomer_shift_mm_per_s": 1.86, "quadrupole_splitting_mm_per_s": 0.88, "Vzz_1e21_V_per_m2": -9.98, "asymmetry": 0.65, "Vzz_axis": "at right angles to c (towards a neighbouring La)", "contact_hyperfine_field_T": null}}}, "structure": {"cell": {"a": 9.216, "c": 6.504}, "sites": [["La", "6g", 0.2567, 0, 0.25], ["Sc", "4d", "1/3", "2/3", 0], ["Sn", "6g", 0.6039, 0, 0.25]], "relaxed_in": "r²SCAN", "starting_structure": "a calculated one from the Alexandria database"}, "ground_state": {"method": "r²SCAN", "program": "dft", "energy_above_hull_meV_per_atom": 73, "magnetic_order": "ferromagnetic"}, "notes_on_the_results": {"notes": ["At Sn the calculation gives a contact hyperfine field of −11.7 T, counted as positive along the crystal's net spin moment.", "By Löwdin's projections, Sn's valence shell holds 1.40 s and 3.23 p electrons, of which the p orbital along the axis of Vzz holds 1.09 electrons, and the two across it 1.07 each on average. These counts move charge from anions to cations, so they compare only between sites with like neighbours, and to about 0.03 electron. In our tests an imbalance of under 0.2 electron followed the gradient poorly. In a few test crystals an s electron was worth about +3.6 mm/s of shift, and a p electron −0.4."]}, "run_times": {"this_property": ["r²SCAN single point with electric field gradients, 2 runs (16 atoms, spin-polarised): 74 s (288 k-points) and 97 s (490 k-points) on 16 vCPUs.", "r²SCAN single point (16 atoms, 288 k-points, spin-polarised): 69 s on 16 vCPUs (AMD EPYC).", "Together these used 64 vCPU-minutes."]}}